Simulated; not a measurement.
{"formula": "Mg3CrAu12", "space_group": "P4/mmm", "property": "relaxed structure and formation energy", "method": {"name": "r²SCAN", "program": "dft", "known_error": "On magnetic metals in our tests, it missed measured formation enthalpies by 0.08 eV per atom and volumes by 2% on average. Its competing phases and elements may have used any of our builds. Put on one zero, their energies agreed within 0.13 meV per atom in nine of ten, but about one magnetic run in fifty ended in another state."}, "notes": ["A learned potential took the relaxation's first steps, and DFT finished it. No distortion of lower symmetry was looked for, except any that an order of spins or orbitals brings, so the crystal may be unstable against one.", "The values with spin–orbit coupling rest on a further run, with no atom moved and the spins started along c. All the others leave it out.", "The hull is built from a list of measured and predicted phases of these elements, in the same method. Most of those were relaxed by a learned potential and then loosely by DFT, which in a few left the potential's cell as it was.", "In our tests the cohesive energies of 22 transition metals missed by 0.4 eV per atom on average, and a compound carries its elements' errors in proportion.", "The states at the Fermi level are averaged over about 0.1 eV.", "A label such as Mg1 counts that element's sites, in the structure's order.", "The formation energy is relative to hcp Mg, antiferromagnetic bcc Cr and fcc Au.", "Our list of phases has no other structure of this formula, so none was compared.", "r²SCAN puts the magnetic metals Cr, Fe and Co too low in energy beside many of their compounds, so one that has been made can seem unstable, most of all where that element is among its competing phases. In our tests, the formation energies of CoSb, Co₂P, Zr₂Co, HfCo₂, FeGe, FeSi and Cr₃Si lay about 0.1 to 0.2 eV per atom above measured ones, but those of Pt's alloys with Cr or Fe (CrPt₃, FePt, FePt₃ and Fe₃Pt) lay about as far below.", "r²SCAN can give a metal moments that are too large, or that the real one lacks, and can choose the wrong order."], "caution": "Some of these results are doubtful; see the notes after them.", "values": {"formation_energy_eV_per_atom": -0.304, "energy_above_hull_meV_per_atom": 27, "cohesive_energy_eV_per_atom": 3.41, "band_gap_eV": 0.0, "states_at_fermi_level_per_eV_per_atom": 0.31, "unenhanced_sommerfeld_coefficient_mJ_per_K2_per_mol_of_atoms": 0.74, "density_g_per_cm3": 14.98, "volume_Å3_per_atom": 17.25, "magnetic_order": "ferromagnetic", "kind_of_order_is_decided_in_this_method": false, "net_moment_μB_per_formula_unit": 4.49, "formation_energy_with_spin_orbit_eV_per_atom": -0.314, "band_gap_with_spin_orbit_eV": 0.0, "states_at_fermi_level_with_spin_orbit_per_eV_per_atom": 0.33, "dimensions_of_bonding": 3, "is_polar": false, "nearest_neighbours_Å": {"Au–Au": 2.89, "Cr–Au": 2.89, "Mg–Au": 2.89}, "neighbours": {"Mg1 and Mg2": "12 Au at 2.89 to 2.92 Å [cuboctahedron]", "Cr": "12 Au (8 at 2.89 and 4 at 2.90 Å) [cuboctahedron]", "Au1, Au3 and Au4": "4 Mg at 2.90 to 2.92 Å and 8 Au at 2.90 to 2.91 Å [cuboctahedron]", "Au2": "8 Au at 2.89 Å and 4 Cr at 2.90 Å [cuboctahedron]", "Au5": "2 Mg at 2.89 Å, 2 Cr at 2.89 Å and 8 Au (2 at 2.89 and 6 at 2.90 Å) [cuboctahedron]"}, "lowest_mixture_of_other_formulas": [{"formula": "Mg3Au10", "space_group": "P6_3/m", "share_of_atoms": 0.812, "formation_energy_eV_per_atom": -0.382, "structure_is_by_analogy": true}, {"formula": "CrAu4", "space_group": "I4/m", "share_of_atoms": 0.104, "formation_energy_eV_per_atom": -0.08, "structure_is_from": "the Materials Project"}, {"formula": "CrAu", "space_group": "P4/mmm", "share_of_atoms": 0.083, "formation_energy_eV_per_atom": -0.147, "structure_is_by_analogy": true}], "energy_above_that_mixture_meV_per_atom": 27}, "structure": {"cell": {"a": 4.096, "c": 16.447}, "sites": [["Mg", "1a", 0, 0, 0], ["Mg", "2g", 0, 0, 0.2514], ["Cr", "1b", 0, 0, 0.5], ["Au", "1c", 0.5, 0.5, 0], ["Au", "1d", 0.5, 0.5, 0.5], ["Au", "2h", 0.5, 0.5, 0.2505], ["Au", "4i", 0, 0.5, 0.1253], ["Au", "4i", 0, 0.5, 0.3756]], "relaxed_in": "r²SCAN", "before_relaxation": {"source": "a calculated one from the Alexandria database", "space_group": "P4/mmm", "cell": {"a": 4.165, "c": 16.376}, "sites": [["Mg", "1a", 0, 0, 0], ["Mg", "2g", 0, 0, 0.2516], ["Cr", "1b", 0, 0, 0.5], ["Au", "1c", 0.5, 0.5, 0], ["Au", "1d", 0.5, 0.5, 0.5], ["Au", "2h", 0.5, 0.5, 0.2507], ["Au", "4i", 0, 0.5, 0.1253], ["Au", "4i", 0, 0.5, 0.3761]]}}, "notes_on_the_results": {"notes": ["The magnetic order is undecided, since the lowest states are too close to rank with confidence."]}, "run_times": {"relaxation_and_ground_state": ["The learned potential PET-OMat, first guess at the structure, which DFT may not use (16 atoms): 13 s on 4 vCPUs (Intel Xeon).", "r²SCAN single point, 2 runs (16 atoms, spin-polarised): 17 s (32 k-points) and 36 s (144 k-points, light settings) on 4 vCPUs (Intel Xeon).", "r²SCAN single point, 10 runs (spin-polarised): from 18 s (16 atoms, 256 k-points, light settings) to 2.9 min (64 atoms, 64 k-points, light settings) on 16 vCPUs (Intel Xeon), summing to 10 min.", "r²SCAN relaxation, 4 runs (spin-polarised): from 41 s (16 atoms, 243 k-points, 5 steps) to 7.6 min (32 atoms, 392 k-points, 5 steps) on 16 vCPUs (Intel Xeon), summing to 11 min.", "r²SCAN single point with band energies (16 atoms, 784 k-points, bands at 103 k-points, spin-polarised): 68 s on 16 vCPUs (Intel Xeon).", "r²SCAN single point with density of states (16 atoms, 98 k-points, 784-point k-mesh for the density of states, spin-polarised): 73 s on 16 vCPUs (Intel Xeon).", "r²SCAN+SOC single point with density of states (16 atoms, 98 k-points, 784-point k-mesh for the density of states): 2.7 min on 16 vCPUs (Intel Xeon).", "Together these used 7.0 vCPU-hours."]}}